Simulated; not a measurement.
{"material": "amorphous SnTiO₄ on 4H-SiC", "family": "amorphous insulators on GaN and silicon carbide", "design": {"channel": "4H-SiC", "host": "Ti", "guest": "Sn", "share": 0.5, "nitrogen": 0}, "what": "one cell of amorphous SnTiO₄", "formula": "Sn18Ti18O72", "method": "Quenched from the melt with the learned potential PET-MAD, which also gave the vibrations, and relaxed with its cell in r²SCAN (our DFT code). The gap with vibrations is from one snapshot, so its difference from the gap at rest is noisy. A gap is at Γ. It passes over one filled level for every 20 anions, and up to as many empty ones that are spread over fewer than ten atoms. The optical permittivity is from r²SCAN in VASP.", "check_against_measurements": {"summary": "Barriers for holes were compared with 18 photoemission values from three groups, mostly of simple oxides on GaN. A change of insulator within one group's values was 0.63 eV off, against 1.03 eV for predicting no change, but among the metal oxides alone it was hardly better than predicting no change. Barriers for electrons failed the same check (1.6 eV off, no better than no change), and oxynitrides, the interface's own dipole and the other properties are unchecked.", "properties": {"barrier for holes": {"bar": "missed, with an error in a change of 0.63 eV, where 0.5 was allowed and predicting no change gives 1.03", "least_change_taken_as_resolved": "0.65 eV"}}, "failed": {"barrier for electrons": "an error in a change of 1.63 eV, against a bar of 0.50 and 1.60 for predicting no change"}}, "known_limit": "Against 12 measured cases on GaN and SiC, ten of this method's conduction edges were within about 0.8 eV, as often high as low. MgO's was about 3 eV too low, and that of an oxide of Al and Ti 1.5 eV too high. So a change in the barrier for electrons between insulators was no better than predicting none.", "caveats": ["By our own rule, a cell is partly crystallised if its cations' strongest Bragg peak is over half a perfect crystal's. Glassy ones have 0.15 to 0.4 of it, and some lie between.", "The hybrid's gaps of these glasses can miss those of real films by about 2 eV either way. Silica's is 9.9 eV against a measured 8.9 (Afanas'ev and Stesmans, 2000), and MgO's barriers on GaN are 2.3 eV for holes and 0.1 for electrons, against a measured 1.2 and 2.8 (Supardan and colleagues, 2019)."], "quench_ps": 14.7, "partly_crystallised": false, "density_g_cm3": 4.489, "optical_permittivity_zz": 3.928, "gap_ev": {"r2scan": 2.981, "hse06": 4.034, "dielectric_dependent_pbe0": 4.826, "dielectric_dependent_pbe0_with_vibrations": 4.644}, "cations": {"Sn": {"anions_around": 5.556, "median_bond_angstrom": 2.049}, "Ti": {"anions_around": 5.222, "median_bond_angstrom": 1.907}}, "largest_force_left_ev_angstrom": 0.046, "structure_from_learned_potential": {"lattice_angstrom": [[11.546, 0.0, 0.0], [0.0, 11.546, 0.0], [0.0, 0.0, 11.546]], "sites_fractional": [["Ti", 0.5465, 0.8488, 0.6452], ["Sn", 0.8783, 0.479, 0.5175], ["Ti", 0.8786, 0.9085, 0.8883], ["O", 0.1398, 0.8565, 0.7194], ["Sn", 0.2521, 0.2313, 0.7171], ["O", 0.4125, 0.0842, 0.0255], ["Sn", 0.7329, 0.4385, 0.7375], ["O", 0.4586, 0.9273, 0.2186], ["O", 0.6123, 0.1666, 0.8693], ["O", 0.6723, 0.1179, 0.354], ["O", 0.9234, 0.9181, 0.0629], ["Ti", 0.9548, 0.2548, 0.6869], ["O", 0.0868, 0.745, 0.3333], ["O", 0.3381, 0.3977, 0.3459], ["O", 0.4215, 0.7665, 0.6354], ["O", 0.4171, 0.1885, 0.7284], ["O", 0.1682, 0.0369, 0.0593], ["O", 0.1766, 0.1323, 0.8401], ["Sn", 0.335, 0.0537, 0.5113], ["Ti", 0.6657, 0.4049, 0.0196], ["Sn", 0.1026, 0.8729, 0.0507], ["Sn", 0.2015, 0.3709, 0.4487], ["O", 0.0135, 0.196, 0.1199], ["O", 0.0298, 0.9662, 0.8837], ["Ti", 0.8459, 0.7875, 0.1146], ["O", 0.7201, 0.2327, 0.0458], ["O", 0.961, 0.8651, 0.5056], ["Sn", 0.3167, 0.0189, 0.1602], ["Ti", 0.4298, 0.4635, 0.8475], ["O", 0.0127, 0.7341, 0.1115], ["O", 0.275, 0.9595, 0.3836], ["O", 0.2102, 0.7529, 0.5181], ["O", 0.6476, 0.571, 0.0294], ["O", 0.7782, 0.7821, 0.9685], ["O", 0.4885, 0.987, 0.57], ["Ti", 0.1523, 0.4918, 0.7345], ["O", 0.5419, 0.2119, 0.1684], ["Ti", 0.108, 0.0108, 0.7448], ["O", 0.1029, 0.3306, 0.7141], ["Ti", 0.9856, 0.3073, 0.2232], ["Ti", 0.0968, 0.1807, 0.9871], ["O", 0.1127, 0.5271, 0.8831], ["O", 0.6219, 0.2078, 0.5898], ["O", 0.5097, 0.4045, 0.9844], ["O", 0.9097, 0.4778, 0.711], ["Ti", 0.5595, 0.1262, 0.0209], ["Ti", 0.8013, 0.2036, 0.901], ["O", 0.5929, 0.8409, 0.7965], ["O", 0.2344, 0.8613, 0.1795], ["O", 0.4578, 0.5418, 0.1945], ["O", 0.2684, 0.6175, 0.7419], ["Ti", 0.4741, 0.579, 0.0536], ["O", 0.4963, 0.6013, 0.8528], ["O", 0.5595, 0.3883, 0.7618], ["O", 0.7085, 0.4154, 0.1733], ["O", 0.9965, 0.7327, 0.8716], ["O", 0.0004, 0.1042, 0.6719], ["O", 0.6239, 0.988, 0.0496], ["O", 0.6241, 0.6086, 0.3431], ["O", 0.4552, 0.1426, 0.4263], ["O", 0.8566, 0.2525, 0.2826], ["Sn", 0.9016, 0.6551, 0.7505], ["O", 0.3344, 0.5233, 0.982], ["O", 0.4491, 0.5165, 0.541], ["Sn", 0.2548, 0.7934, 0.3433], ["Ti", 0.7387, 0.5498, 0.2628], ["Sn", 0.8056, 0.8456, 0.5686], ["O", 0.019, 0.5527, 0.4227], ["O", 0.8066, 0.0423, 0.8805], ["O", 0.5609, 0.3565, 0.3432], ["O", 0.1925, 0.574, 0.1793], ["O", 0.2402, 0.0526, 0.6524], ["O", 0.3004, 0.3967, 0.7725], ["Sn", 0.042, 0.712, 0.5071], ["Ti", 0.1531, 0.7318, 0.8115], ["Sn", 0.0313, 0.6069, 0.2377], ["O", 0.2092, 0.7905, 0.9428], ["O", 0.7192, 0.9919, 0.5636], ["O", 0.3661, 0.6674, 0.3865], ["O", 0.0049, 0.4523, 0.143], ["O", 0.8219, 0.4654, 0.3559], ["O", 0.736, 0.611, 0.7923], ["O", 0.6525, 0.7703, 0.5619], ["O", 0.2051, 0.4949, 0.5627], ["O", 0.9425, 0.3169, 0.547], ["O", 0.8728, 0.6627, 0.5681], ["Sn", 0.632, 0.7087, 0.8964], ["Sn", 0.1715, 0.4779, 0.0399], ["Sn", 0.4263, 0.2521, 0.2971], ["Ti", 0.6139, 0.0862, 0.4939], ["O", 0.2919, 0.1679, 0.2387], ["O", 0.2587, 0.2353, 0.537], ["O", 0.1802, 0.3101, 0.0041], ["O", 0.0918, 0.3182, 0.3371], ["O", 0.9584, 0.2219, 0.8957], ["O", 0.7679, 0.3954, 0.9047], ["Sn", 0.4776, 0.5205, 0.3719], ["Sn", 0.3311, 0.6362, 0.573], ["O", 0.7178, 0.455, 0.5716], ["O", 0.8572, 0.6511, 0.2201], ["Sn", 0.6911, 0.2578, 0.257], ["O", 0.5203, 0.7467, 0.041], ["Ti", 0.5763, 0.8689, 0.1374], ["Ti", 0.5619, 0.2281, 0.7312], ["O", 0.717, 0.8293, 0.1995], ["O", 0.066, 0.6348, 0.6765], ["O", 0.8486, 0.8332, 0.7402], ["O", 0.7945, 0.2593, 0.7415]]}, "structure_after_r2scan": {"lattice_angstrom": [[11.695, 0.2, 0.011], [0.2, 11.26, 0.017], [0.011, 0.017, 11.663]], "sites_fractional": [["Ti", 0.5443, 0.8458, 0.6463], ["Sn", 0.8726, 0.4781, 0.5189], ["Ti", 0.8838, 0.9045, 0.8892], ["O", 0.1447, 0.8481, 0.727], ["Sn", 0.2561, 0.2226, 0.7183], ["O", 0.4128, 0.0848, 0.0185], ["Sn", 0.7262, 0.4404, 0.7378], ["O", 0.4575, 0.9329, 0.2154], ["O", 0.6146, 0.176, 0.8716], ["O", 0.6727, 0.1218, 0.349], ["O", 0.9238, 0.9196, 0.0638], ["Ti", 0.9532, 0.2582, 0.69], ["O", 0.0846, 0.7419, 0.3368], ["O", 0.3371, 0.3974, 0.342], ["O", 0.4213, 0.7652, 0.6297], ["O", 0.4203, 0.1791, 0.7321], ["O", 0.1726, 0.0332, 0.0506], ["O", 0.1789, 0.129, 0.8417], ["Sn", 0.3411, 0.0534, 0.5143], ["Ti", 0.6601, 0.4079, 0.0198], ["Sn", 0.1016, 0.871, 0.056], ["Sn", 0.206, 0.3681, 0.4461], ["O", 0.0226, 0.1892, 0.1226], ["O", 0.0311, 0.965, 0.8865], ["Ti", 0.8456, 0.7896, 0.1168], ["O", 0.7234, 0.2343, 0.0498], ["O", 0.9602, 0.8625, 0.5101], ["Sn", 0.3164, 0.0201, 0.1505], ["Ti", 0.4231, 0.476, 0.8436], ["O", 0.0126, 0.7317, 0.1146], ["O", 0.2745, 0.9612, 0.3924], ["O", 0.2056, 0.7503, 0.5205], ["O", 0.6442, 0.5763, 0.0256], ["O", 0.7798, 0.7823, 0.9714], ["O", 0.4967, 0.9902, 0.5723], ["Ti", 0.16, 0.4841, 0.7312], ["O", 0.5424, 0.2145, 0.1615], ["Ti", 0.1121, 0.0073, 0.7495], ["O", 0.1064, 0.3272, 0.71], ["Ti", 0.9922, 0.3002, 0.2276], ["Ti", 0.0945, 0.1812, 0.9842], ["O", 0.1173, 0.531, 0.879], ["O", 0.6153, 0.2154, 0.5881], ["O", 0.5076, 0.4118, 0.9803], ["O", 0.9037, 0.4688, 0.7165], ["Ti", 0.5559, 0.1299, 0.017], ["Ti", 0.8008, 0.2056, 0.9026], ["O", 0.5906, 0.8464, 0.7963], ["O", 0.2307, 0.8642, 0.1851], ["O", 0.454, 0.5463, 0.1885], ["O", 0.2769, 0.6093, 0.7422], ["Ti", 0.4696, 0.5862, 0.0493], ["O", 0.4961, 0.6109, 0.8542], ["O", 0.5521, 0.3939, 0.7584], ["O", 0.7039, 0.4231, 0.1734], ["O", 0.9942, 0.7309, 0.8733], ["O", 0.0025, 0.103, 0.679], ["O", 0.627, 0.9901, 0.0473], ["O", 0.6144, 0.6174, 0.3355], ["O", 0.4568, 0.1364, 0.4202], ["O", 0.8576, 0.2561, 0.2762], ["Sn", 0.9037, 0.6487, 0.7541], ["O", 0.3311, 0.5303, 0.9784], ["O", 0.4502, 0.511, 0.5335], ["Sn", 0.2466, 0.7968, 0.348], ["Ti", 0.7353, 0.557, 0.2639], ["Sn", 0.8072, 0.8491, 0.5737], ["O", 0.0159, 0.5462, 0.4242], ["O", 0.8086, 0.0425, 0.8797], ["O", 0.5597, 0.3555, 0.3372], ["O", 0.1913, 0.57, 0.1788], ["O", 0.2438, 0.046, 0.6541], ["O", 0.3013, 0.389, 0.7737], ["Sn", 0.0424, 0.7052, 0.5103], ["Ti", 0.1533, 0.7209, 0.8201], ["Sn", 0.0314, 0.6031, 0.2409], ["O", 0.2049, 0.7771, 0.9521], ["O", 0.7298, 0.004, 0.5553], ["O", 0.3608, 0.6677, 0.3847], ["O", 0.0075, 0.4474, 0.1488], ["O", 0.8125, 0.4705, 0.3615], ["O", 0.7374, 0.6147, 0.7944], ["O", 0.6574, 0.775, 0.5644], ["O", 0.2084, 0.4928, 0.5621], ["O", 0.9385, 0.3125, 0.5485], ["O", 0.8746, 0.6589, 0.5737], ["Sn", 0.633, 0.7143, 0.8989], ["Sn", 0.172, 0.4811, 0.0369], ["Sn", 0.4299, 0.249, 0.2922], ["Ti", 0.6163, 0.0927, 0.4901], ["O", 0.2961, 0.1713, 0.2312], ["O", 0.2686, 0.2327, 0.5392], ["O", 0.1784, 0.3104, 0.0001], ["O", 0.0929, 0.308, 0.3459], ["O", 0.9568, 0.2249, 0.8997], ["O", 0.7584, 0.3943, 0.9033], ["Sn", 0.4759, 0.5215, 0.3656], ["Sn", 0.3322, 0.6336, 0.571], ["O", 0.7144, 0.4606, 0.5741], ["O", 0.8588, 0.6508, 0.2203], ["Sn", 0.6937, 0.2579, 0.2463], ["O", 0.5182, 0.7565, 0.0388], ["Ti", 0.5765, 0.8727, 0.1369], ["Ti", 0.559, 0.2295, 0.7309], ["O", 0.7151, 0.8279, 0.1997], ["O", 0.0667, 0.6281, 0.6795], ["O", 0.8494, 0.8324, 0.7421], ["O", 0.7948, 0.2573, 0.7423]]}, "run_times": ["r²SCAN and HSE06 on the channel's crystal in our DFT code (8 atoms): 8 s on 16 vCPUs (Intel Xeon).", "melt, quench and vibrations of the glass with PET-MAD, 6 runs (108 atoms): 1,410 to 3,450 s each on 4 vCPUs (AMD EPYC).", "r²SCAN relaxation of the glass in our DFT code, 6 runs (108 atoms): 297 to 1,171 s each on 16 vCPUs (Intel Xeon).", "levels of the glass in our DFT code, once with HSE06 and twice with dielectric-dependent PBE0, 6 runs (108 atoms): 498 to 1,029 s each on 16 vCPUs (Intel Xeon).", "melt and quench of the insulator on the channel with PET-MAD, 10 runs (282 atoms): 1,013 to 1,596 s each on 16 vCPUs (AMD EPYC, Intel Xeon).", "r²SCAN relaxation of the stack in our DFT code, 10 runs (378 atoms): 293 to 810 s each on 16 vCPUs (Intel Xeon)."]}